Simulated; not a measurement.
{"formula": "Y5SiS5", "space_group": "C2/m", "property": "plasma frequency and Fermi velocity", "method": {"name": "r²SCAN", "program": "The DFT code and BoltzTraP2 26.3.1", "known_error": "In our tests on 28 metals, its plasma frequencies missed the measured ones by 13% in the median and were mostly too high, most of all in the magnets Fe and FeSn, at 1.7 and 2.6 times the measured."}, "notes": ["BoltzTraP2 interpolated the bands from 262 irreducible k-points. The sums over the Fermi surface are at 300 K, without spin–orbit coupling. The plasma frequency is Drude's, unscreened. All electrons are taken to have one mean free path λ, which isn't calculated. Correlations that make electrons heavier are left out."], "values": {"plasma_frequency_eV": 2.85, "rms_fermi_velocity_1e5_m_per_s": 6.28, "resistivity_times_mean_free_path_1e-16_ohm_m2": 38.6, "lowest_plasma_frequency_eV": 2.56, "highest_plasma_frequency_eV": 3.32, "resistivity_times_mean_free_path_along_best_axis_1e-16_ohm_m2": 29.5, "resistivity_times_mean_free_path_along_worst_axis_1e-16_ohm_m2": 48.1}, "structure": {"cell": {"a": 12.565, "b": 5.574, "c": 7.925, "beta": 108.39}, "sites": [["Y", "2a", 0, 0, 0], ["Y", "4i", 0.3356, 0, 0.6643], ["Y", "4i", 0.3401, 0, 0.1753], ["Si", "2b", 0, 0.5, 0], ["S", "2d", 0, 0.5, 0.5], ["S", "4i", 0.1722, 0, 0.333], ["S", "4i", 0.173, 0, 0.8418]], "relaxed_in": "r²SCAN", "starting_structure": "a calculated one from the Alexandria database"}, "ground_state": {"method": "r²SCAN", "program": "dft", "energy_above_hull_meV_per_atom": 0, "magnetic_order": "none"}, "notes_on_the_results": {"notes": ["The plasma frequency is 3.32 eV along b, 2.63 at 5° from the normal to the bc plane and 2.56 at 5° from c, with a root mean square of 2.85. On their own k-mesh, these sums have 0.19 states per eV and atom at the Fermi level.", "The resistivity times λ is 29.5 × 10⁻¹⁶ Ω m² along b, 43.5 at 4° from the normal to the bc plane and 48.1 at 4° from c, with a harmonic mean of 38.6."]}, "run_times": {"this_property": ["r²SCAN single point with band energies, 3 runs (11 atoms, 200 k-points): from 11 s (bands at 86 k-points) to 17 s (bands at 262 k-points) on 16 vCPUs (AMD EPYC), summing to 42 s.", "BoltzTraP2, band interpolation and Boltzmann transport, 2 runs (11 atoms, 3 bands): 3 s (86 irreducible k-points) and 3 s (262 irreducible k-points) on 4 vCPUs (Intel Xeon).", "Together these used 12 vCPU-minutes."]}}